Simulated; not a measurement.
{"formula": "Na3LiTh2Te6", "space_group": "C2/m", "property": "band gap", "method": {"name": "HSE06, without phonons or spin–orbit coupling, but for the values that name the coupling", "program": "dft", "known_error": "In our tests on 150 semiconductors to which it gave 1 to 4 eV, HSE06 missed the measured gap by 0.3 eV on average, and was up to about 1 eV too narrow in ionic ones."}, "notes": ["The change that spin–orbit coupling makes to the gap is from HSE06 made self-consistent with it.", "In our tests on 16 gaps under 4 eV, HSE06 with the coupling was 0.2 eV narrower than measured on average, and it can be 1 eV narrower in an ionic crystal.", "Coordinates of k are in the reciprocal axes of the conventional cell."], "values": {"band_gap_eV": 2.18, "gap_type": "direct", "valence_top_at": "zone-boundary point k = (0, 1, 0)", "conduction_bottom_at": "zone-boundary point k = (0, 1, 0)", "least_direct_gap_eV": 2.18, "band_gap_with_spin_orbit_eV": 1.95, "gap_type_with_spin_orbit": "indirect", "least_direct_gap_with_spin_orbit_eV": 2.1}, "structure": {"cell": {"a": 7.774, "b": 13.458, "c": 7.817, "beta": 109.37}, "sites": [["Na", "2a", 0, 0, 0], ["Na", "4g", 0, 0.3335, 0], ["Li", "2d", 0, 0.5, 0.5], ["Th", "4h", 0, 0.1668, 0.5], ["Te", "4i", 0.2445, 0, 0.7397], ["Te", "8j", 0.2467, 0.3327, 0.738]], "relaxed_in": "r²SCAN+rVV10", "starting_structure": "a calculated one from the Alexandria database"}, "ground_state": {"method": "r²SCAN+rVV10", "program": "dft", "energy_above_hull_meV_per_atom": 6, "band_gap_eV": 1.93, "band_gap_with_spin_orbit_eV": 1.74, "magnetic_order": "none"}, "run_times": {"this_property": ["HSE06 single point with band energies (12 atoms, 3×3×3 k-mesh, bands at 8 k-points): 42 s on 16 vCPUs (Intel Xeon).", "HSE06 single point (12 atoms, 12 k-points): 15 s on 16 vCPUs (Intel Xeon).", "HSE06+SOC single point (12 atoms, 12 k-points): 1.8 min on 16 vCPUs (Intel Xeon).", "Together these used 44 vCPU-minutes."]}}